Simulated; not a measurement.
{"formula": "Sc2Te3", "space_group": "R-3m", "property": "one free layer's structure and bands, and the energy to peel it off the crystal", "method": {"name": "r²SCAN+rVV10, with HSE06 for the gap that is marked so", "program": "dft", "known_error": "In our tests its exfoliation energies lay within the wide scatter of measurements for three crystals and 35% under the one measurement for a fourth, the gaps of 11 monolayers were on average a fifth narrower than tunnelling spectra give on a substrate (which itself narrows them), and the ionisation energies of three dichalcogenides were within 0.15 eV of the usual values on a substrate, so that with the narrow gaps their affinities came out 0.4 to 0.6 eV too large, while wide-gap BN's ionisation energy was 1.5 eV too small. Those tests were all without HSE06."}, "notes": ["The layer's other figures leave out spin–orbit coupling.", "The shortest contact between the crystal's layers is Te–Te.", "The layer was relaxed with about 14 Å of vacuum between its images, keeping its symmetry, and wasn't tested for distortions or unstable vibrations. Its cell is converged to about 0.3% by its stress, with any steps made between relaxations in fixed cells.", "The space group and the ground state are the bulk crystal's, as are the sizes of the errors in the later notes, though their warnings about the method hold for the layer too.", "The remaining notes are on the crystal's structure and ground state.", "Without spin–orbit coupling, a narrow gap in r²SCAN+rVV10 of a compound of Sb, Te, Hg or Tl can be too wide as well as too narrow.", "With spin–orbit coupling a gap in r²SCAN+rVV10 is usually too narrow, so it needn't be nearer the real one than the gap without."], "caution": "Some of these results are doubtful; see the notes after them.", "structure": {"free_layer": {"layer_group_in_its_standard_setting": "p-3m1", "cell": {"a": 4.123, "b": 4.123, "gamma": 120.0}, "columns": ["element", "x", "y", "height_Å"], "atoms": [["Sc", 0.6667, 0.3333, -1.907], ["Sc", 0.3333, 0.6667, 1.907], ["Te", 0.3333, 0.6667, -3.434], ["Te", 0.0, 0.0, 0.0], ["Te", 0.6667, 0.3333, 3.434]], "relaxed_in": "r²SCAN+rVV10"}, "bulk_crystal": {"cell": {"a": 4.123, "c": 30.527}, "sites": [["Sc", "6c", 0, 0, 0.3956], ["Te", "3a", 0, 0, 0], ["Te", "6c", 0, 0, 0.2209]], "relaxed_in": "r²SCAN+rVV10", "starting_structure": "a calculated one from the Alexandria database"}}, "values": {"exfoliation_energy_meV_per_Å2": 18.6, "exfoliation_energy_meV_per_atom": 55, "layer_band_gap_eV": 0.87, "layer_gap_is_direct": false, "layer_least_direct_gap_eV": 1.39, "layer_valence_top_at": "Γ", "layer_conduction_bottom_at": "M", "layer_band_gap_hse06_eV": 1.25, "layer_band_gap_with_spin_orbit_eV": 0.58, "layer_ionisation_energy_eV": 5.65, "layer_electron_affinity_eV": 4.78, "layer_magnetic_order": "none", "layer_thickness_between_outermost_nuclei_Å": 6.87, "layer_strain_when_freed_percent": 0.0, "layer_spacing_in_the_crystal_Å": 10.18, "shortest_contact_between_layers_Å": 4.08}, "ground_state": {"method": "r²SCAN+rVV10", "program": "dft", "energy_above_hull_meV_per_atom": 58, "magnetic_order": "none"}, "notes_on_the_results": {"notes": ["Where the edges lie is less sure than the gap, since other valleys may come close.", "In HSE06, by the DFT code, at the same positions and without spin–orbit coupling, the layer's gap is 1.25 eV, indirect by 0.69 eV. The crystal's gap in HSE06 is 1.10 eV.", "In the DFT code's r²SCAN+rVV10, the layer's gap is 0.58 eV with spin–orbit coupling and 0.87 eV without.", "The remaining notes are on the crystal's structure and ground state.", "The crystal lies 58 meV per atom above another structure of this formula, a measured one (COD 9008008) in space group Fddd."]}, "run_times": {"this_property": ["r²SCAN+rVV10 single point, 8 runs (5 atoms): from 7 s to 16 s (both of those: 256 k-points) on 4 vCPUs (AMD EPYC), summing to 90 s.", "r²SCAN+rVV10 relaxation in a fixed cell, 2 runs (5 atoms, 64 k-points, cell with vacuum): 12 s (4 steps) and 12 s (5 steps) on 4 vCPUs (AMD EPYC).", "r²SCAN+rVV10 single point with band energies, 10 runs (5 atoms, 64 k-points, cell with vacuum): from 10 s (bands at 12 k-points) to 27 s (bands at 71 k-points) on 4 vCPUs (AMD EPYC), summing to 2.5 min.", "HSE06 single point with band energies, 2 runs (5 atoms, 98 k-points, bands at 1 k-point): 12 s and 25 s (cell with vacuum) on 16 vCPUs (AMD EPYC).", "r²SCAN+rVV10+SOC single point with band energies, 2 runs (5 atoms, 36 k-points, cell with vacuum): 7 s (bands at 10 k-points) and 8 s (with a search for the band edges over many further k-points) on 16 vCPUs (AMD EPYC).", "Together these used 32 vCPU-minutes."]}}